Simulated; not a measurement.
{"formula": "LaBr2", "space_group": "P6_3/mmc", "property": "phonon spectrum", "method": {"name": "harmonic phonons by finite displacements in r²SCAN+rVV10", "program": "The DFT code for the forces and phonopy 4.13 for the interpolation, with our own scripts for the force constants and sums", "known_error": "In our tests of r²SCAN on magnetic insulators, mostly with a U, the highest optical frequency at Γ, without any longitudinal shift, was typically 1% from the measured one and at worst 35% (17 crystals), and the entropy, which lacks the spins' part, up to 22% too low (4)."}, "notes": ["The force constants are from frozen waves at 4 distinct wavevectors, on a superlattice that is at least 8 Å across.", "The LO–TO splitting is from Born charges and ε∞ found by perturbation theory with PBEsol, on the crystal as relaxed in PBEsol, so the longitudinal modes and the highest frequency are less sure than the rest.", "The sums over the modes are given whether or not the crystal survives to each temperature, and leave out anharmonicity, thermal expansion and the spins' part.", "An instability between the calculated wavevectors could be missed, as could a weak one to a uniform strain.", "The Debye temperature is that of a Debye spectrum with the same mean frequency, and can lie far from the usual one, which rests on the sound waves.", "The dispersion's lines are in the reciprocal axes of the conventional cell, and run from Γ up to the wave that doubles the primitive cell. A point with * is interpolated, which is least sure for the lowest branches, and can make a real mode imaginary. At ζ = 0 the longitudinal modes have their shift for that direction. On a superlattice under 10 Å across, a low mode with * can be off by half or more, as one was in our test of HfVGe.", "The remaining notes are on the crystal's structure and ground state.", "r²SCAN+rVV10 can choose the wrong magnetic order, or give one to a crystal that really has none."], "caution": "Some of these results are doubtful; see the notes after them.", "values": {"has_imaginary_modes": false, "highest_frequency_cm-1": 199, "optical_frequencies_at_gamma_cm-1": [20, 20, 37, 90, 90, 93, 93, 130, 130, 131, 131, 139, 147, 183, 199], "frequencies_at_zone_boundary_cm-1": {"A": [14, 14, 14, 14, 26, 26, 91, 91, 91, 91, 130, 130, 130, 130, 143, 143, 197, 197], "M": [51, 55, 59, 63, 96, 99, 99, 100, 113, 114, 117, 119, 130, 131, 147, 150, 169, 172], "L": [53, 53, 61, 61, 98, 98, 99, 99, 112, 112, 119, 119, 131, 131, 148, 148, 171, 171]}, "dispersion_cm-1": {"(ζ, 0, 0)": {"ζ = 0": [0, 0, 0, 20, 20, 37, 90, 90, 93, 93, 130, 131, 131, 139, 147, 147, 183, 199], "ζ = 1/8*": [20, 22, 30, 38, 40, 43, 91, 94, 96, 97, 130, 131, 134, 138, 143, 155, 178, 190], "ζ = 1/4*": [37, 41, 43, 46, 70, 73, 93, 97, 101, 108, 126, 127, 130, 131, 156, 164, 168, 174], "ζ = 3/8*": [46, 52, 54, 59, 88, 94, 95, 99, 109, 116, 117, 120, 130, 131, 155, 158, 166, 170], "ζ = 1/2": [51, 55, 59, 63, 96, 99, 99, 100, 113, 114, 117, 119, 130, 131, 147, 150, 169, 172]}, "(ζ, ζ, 0)": {"ζ = 0": [0, 0, 0, 20, 20, 37, 90, 90, 93, 93, 130, 131, 131, 139, 147, 147, 183, 199], "ζ = 1/6*": [41, 44, 53, 56, 72, 77, 95, 97, 103, 111, 122, 123, 133, 134, 158, 164, 165, 168], "ζ = 1/4*": [49, 51, 73, 77, 85, 89, 99, 99, 112, 113, 114, 121, 138, 138, 149, 150, 165, 168], "ζ = 1/3*": [50, 55, 85, 85, 91, 91, 100, 100, 103, 107, 124, 124, 140, 141, 141, 141, 166, 166], "ζ = 1/2": [51, 55, 59, 63, 96, 99, 99, 100, 113, 114, 117, 119, 130, 131, 147, 150, 169, 172]}, "(0, 0, ζ)": {"ζ = 0": [0, 0, 0, 20, 20, 37, 90, 90, 93, 93, 130, 130, 131, 131, 139, 147, 192, 199], "ζ = 1/8*": [4, 4, 7, 19, 19, 36, 90, 90, 93, 93, 130, 130, 131, 131, 139, 147, 193, 199], "ζ = 1/4*": [7, 7, 14, 18, 18, 34, 90, 90, 93, 93, 130, 130, 131, 131, 140, 146, 194, 199], "ζ = 3/8*": [11, 11, 16, 16, 20, 30, 91, 91, 92, 92, 130, 130, 130, 130, 142, 145, 196, 198], "ζ = 1/2": [14, 14, 14, 14, 26, 26, 91, 91, 91, 91, 130, 130, 130, 130, 143, 143, 197, 197]}}, "density_of_states": {"bin_width_cm-1": 10, "percent_of_modes": [0, 0, 1, 3, 6, 7, 4, 3, 4, 15, 6, 10, 5, 12, 5, 5, 10, 2, 1, 0]}, "mean_frequency_cm-1": 107, "mean_frequency_by_element_cm-1": {"La": 111, "Br": 105}, "debye_temperature_of_the_mean_frequency_K": 206, "widest_gap_cm-1": 0, "zero_point_energy_meV_per_atom": 20.0, "vibrational_free_energy_meV_per_atom": {"50 K": 19, "100 K": 12, "200 K": -17, "298 K": -57, "600 K": -225, "1000 K": -507}, "vibrational_entropy_J_per_K_mol_atoms": {"50 K": 7.5, "100 K": 19.1, "200 K": 34.4, "298 K": 44.0, "600 K": 61.2, "1000 K": 73.9}, "isochoric_heat_capacity_J_per_K_mol_atoms": {"50 K": 12.4, "100 K": 20.2, "200 K": 23.6, "298 K": 24.3, "600 K": 24.8, "1000 K": 24.9}, "isochoric_specific_heat_at_298_K_J_per_g_K": 0.244, "mean_on_site_force_constant_N_per_m": {"La": 120, "Br": 59}, "rms_displacement_along_one_axis_at_298_K_Å": {"La": 0.11, "Br": 0.127}, "rms_displacement_along_one_axis_at_0_K_Å": {"La": 0.039, "Br": 0.049}, "rms_displacement_by_axis_at_298_K_Å": {"La": {"c": 0.126, "perpendicular to c": 0.101}, "Br": {"c": 0.117, "perpendicular to c": 0.132}}}, "structure": {"cell": {"a": 4.094, "c": 13.86}, "sites": [["La", "2b", 0, 0, 0.25], ["Br", "4f", "1/3", "2/3", 0.1109]], "relaxed_in": "r²SCAN+rVV10", "starting_structure": "a measured one from the Crystallography Open Database"}, "ground_state": {"method": "r²SCAN+rVV10", "program": "dft", "energy_above_hull_meV_per_atom": 19, "magnetic_order": "antiferromagnetic", "kind_of_order_is_decided_in_this_method": false}, "notes_on_the_results": {"notes": ["The optical frequencies at Γ are without the shift of the longitudinal modes, which takes none above the highest.", "The zone's boundary is listed only where a wave doubles the cell. The softest mode there has 53% of its kinetic energy on Br and 47% on La, and moves the atoms mostly perpendicular to c.", "The spectrum has no gap wider than 6 cm⁻¹.", "The displacements are rough, since they rest on long waves that slide layers, chains or molecules past one another.", "The forces are those of its calculated antiferromagnetic order at 0 K.", "The remaining notes are on the crystal's structure and ground state.", "The magnetic order is undecided, since the lowest states are too close to rank with confidence.", "The gap depends on the order: in r²SCAN+rVV10 and on the same k-points, another state, with a net moment of 1.0 μB per formula unit, has a gap that is 0.08 eV narrower.", "At its size, the gap in r²SCAN+rVV10 is typically 20 to 40% too narrow, by our tests, and can be under half the real one."]}, "run_times": {"this_property": ["r²SCAN+rVV10 single point (6 atoms, 400 k-points, spin-polarised): 39 s on 4 vCPUs (AMD EPYC).", "r²SCAN+rVV10 single point, 12 runs (spin-polarised): from 24 s (6 atoms, 400 k-points) to 57 s (12 atoms, 200 k-points) on 16 vCPUs (AMD EPYC), summing to 8.3 min.", "PBEsol single point, 2 runs (6 atoms, spin-polarised): 11 s (72 k-points) and 14 s (400 k-points) on 4 vCPUs (AMD EPYC).", "PBEsol relaxation, 2 runs (6 atoms, spin-polarised): 11 s (243 k-points, 2 steps) and 17 s (147 k-points, 7 steps) on 4 vCPUs (AMD EPYC).", "PBEsol single point with band energies, 3 runs (6 atoms, 243 k-points, spin-polarised): from 11 s (bands at 8 k-points) to 25 s (bands at 80 k-points) on 4 vCPUs (AMD EPYC), summing to 49 s.", "PBEsol DFPT permittivity and Born charges with their ground state (6 atoms, 192 k-points, further k-points of its own for the field's response, spin-polarised): 35 s on 16 vCPUs (AMD EPYC).", "phonopy, phonon spectrum and thermal properties from given force constants (6 atoms): 2 s on 4 vCPUs (AMD EPYC).", "phonopy, phonon density of states from given force constants (6 atoms): 2 s on 4 vCPUs (AMD EPYC).", "phonopy, phonon dispersion from given force constants (6 atoms): 2 s on 4 vCPUs (AMD EPYC).", "Together these used 2.5 vCPU-hours."]}}